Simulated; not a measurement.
{"formula": "Y5Tc2O12", "space_group": "C2/m", "property": "magnetic ground state among collinear orders", "method": {"name": "r²SCAN", "program": "dft", "known_error": "On insulators without a U in our tests, it told rightly whether a magnet has a net moment or is an antiferromagnet in 124 of 135, missed measured ordered moments by 0.4 μB on average, and gave an order to 9 of 22 that really have none. Its competing phases and elements may have used any of our builds. Put on one zero, their energies agreed within 0.13 meV per atom in nine of ten, but about one magnetic run in fifty ended in another state."}, "notes": ["The moments are spins alone, and a site's is that within a sphere whose radius is about 0.4 of its atom's shortest bond. That holds only a third to three quarters of a 4d or 5d ion's spin.", "A label such as O4 counts that element's sites, in the structure's order."], "caution": "Some of these results are doubtful; see the notes after them.", "structure": {"cell": {"a": 12.355, "b": 5.666, "c": 7.435, "beta": 107.78}, "sites": [["Y", "2a", 0, 0, 0], ["Y", "4i", 0.304, 0, 0.1417], ["Y", "4i", 0.3133, 0, 0.6728], ["Tc", "4h", 0, 0.2212, 0.5], ["O", "4i", 0.0004, 0, 0.2984], ["O", "4i", 0.4989, 0, 0.3227], ["O", "8j", 0.1539, 0.2516, 0.0744], ["O", "8j", 0.164, 0.2521, 0.583]], "relaxed_in": "r²SCAN", "starting_structure": "a calculated one from the Open Quantum Materials Database"}, "values": {"magnetic_order": "antiferromagnetic", "kind_of_order_is_decided_in_this_method": true, "net_moment_μB_per_formula_unit": 0.0, "site_moments_μB": {"Tc": [0.9, -0.9], "O4": [0.09, -0.09]}, "list_of_orders_from_another_structure_or_filling": [{"order": "the ground state's order (spins opposed in all of the Tc–Tc pairs at 2.38 Å, none at 3.22 Å, half at 6.20 Å and none at 7.48 Å)", "energy_meV_per_magnetic_atom": -63}, {"order": "spins opposed in all of the Tc–Tc pairs at 2.38 Å, none at 3.22 Å, half at 6.20 Å and all at 7.48 Å", "energy_meV_per_magnetic_atom": -63}, {"order": "spins opposed in all of the Tc–Tc pairs at 2.38 Å, all at 3.22 Å, all at 6.20 Å and none at 7.48 Å (0.3 to 0.8 μB on Tc)", "energy_meV_per_magnetic_atom": -47}, {"order": "spins opposed in all of the Tc–Tc pairs at 2.38 Å, all at 3.22 Å, all at 6.20 Å and all at 7.48 Å (0.3 to 0.8 μB on Tc)", "energy_meV_per_magnetic_atom": -47}, {"order": "parallel spins (0.3 μB on Tc)", "energy_meV_per_magnetic_atom": 0}]}, "ground_state": {"method": "r²SCAN", "program": "dft", "energy_above_hull_meV_per_atom": 0}, "notes_on_the_results": {"notes": ["By their coarse meshes of k-points, the list's energies can be several meV off.", "The runs in the list of orders had another structure, spin state or filling of the orbitals than the ground state, so their energies don't measure the coupling of its spins.", "Spins are opposed in all of the Tc–Tc pairs at 2.51 Å and in none at 3.16 Å. The spins form (110) layers 2.3 to 2.8 Å apart, two up and two down.", "This is the lowest state found from 14 collinear starts. The list's distances and energies, per Tc, are from rougher runs with fewer k-points, on the structure to which parallel spins first relaxed. With the two compared states relaxed and with the full k-points, this state lies 71 meV per Tc below parallel spins. The list leaves out further states, from −31 up.", "Parallel spins gain 43 meV per Tc when they are relaxed from the opposed order's symmetrised structure and larger moments. That shifts atoms by up to 0.06 Å, and the gain includes any tilts or other moves that come with it. The comparison of the orders is with that state.", "Without a U, the gap in r²SCAN of a compound with moments on an open d shell can be several times too narrow."]}}